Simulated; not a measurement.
{"formula": "MgSiO3", "space_group": "Pbcn", "property": "lattice thermal conductivity", "of": {"temperature_K": 600}, "method": {"name": "the phonons' Boltzmann equation with three-phonon, four-phonon and isotope scattering, and wave-like tunnelling between branches, on forces from r²SCAN", "program": "The DFT code, phono3py 4.13 and FourPhonon 1.3, with our own scripts for the force constants", "known_error": "In our test of r²SCAN near 300 K on 44 crystals that are bonded in three dimensions, it lay typically 13% above single crystals' measured values and 50% above polycrystals', and one in ten was off by a factor of 2."}, "notes": ["The conductivity is a mean over directions, for the perfect lattice as it is at 0 K, whether or not that survives to this temperature.", "The force constants were fitted to the forces in 36 randomly displaced supercells, with Born charges found by perturbation theory with r²SCAN.", "The strongest bonds set the cubic forces' share, which says little of a loosely held atom.", "The carriers' medians are weighted by the heat that each mode carries, and that of the free path needn't be the product of the other two. These medians follow whichever modes still carry the heat, so more scattering can raise them.", "The carriers' speed along a direction is only its part that way, and the figures that name no direction are of the mean.", "Branches are counted from the lowest at each wavevector.", "The phonons' mesh has 105 wavevectors, and a listed mode's share of the heat is that of all its equivalent wavevectors together. The modes nearest Γ also stand for the longer waves that the mesh misses, so their shares, and those of the lowest frequencies, depend on the mesh.", "Tunnelling between branches is in the conductivity, and is left out of the shares of the heat and of the medians.", "The grains' walls are taken to scatter every phonon. The values by axis within one grain have the bulk crystal's tunnelling.", "An element's sites are numbered in the order in which the structure lists them.", "Wavevectors q are in the reciprocal axes of the conventional cell.", "The remaining notes are on the crystal's structure and ground state.", "A real form can lie above another if it is made at high pressure or temperature. DFT can also misrank two forms, as r²SCAN puts rutile above anatase, and hcp Co above bcc.", "The gap in r²SCAN is typically 20 to 30% too narrow, by our tests."], "values": {"conductivity_W_per_m_K": 3.2, "conductivity_by_axis_W_per_m_K": {"a": 2.2, "b": 2.3, "c": 5.1}, "isotopically_pure_conductivity_W_per_m_K": 3.3, "conductivity_in_100_nm_grains_W_per_m_K": 3.0, "conductivity_by_axis_within_one_100_nm_grain_W_per_m_K": {"a": 2.1, "b": 2.1, "c": 4.7}, "frequency_below_which_heat_is_carried_in_100_nm_grains_cm-1": {"50%": 137, "90%": 504}, "percent_of_heat_by_the_lowest_three_branches_in_100_nm_grains": 39, "lattice_thermal_diffusivity_mm2_per_s": 0.96, "isochoric_heat_capacity_MJ_per_m3_K": 3.35, "heat_carriers": {"median_free_path_nm": 3.9, "median_speed_km_per_s": 3.8, "median_lifetime_ps": 1.0, "percent_of_heat_capacity_that_carries_half_the_heat": 1.5}, "heat_carriers_along_the_best_direction": {"median_speed_km_per_s": 3.4, "median_lifetime_ps": 0.88, "percent_of_heat_capacity_that_carries_half_the_heat": 1.4}, "heat_carriers_along_the_worst_direction": {"median_speed_km_per_s": 2.6, "median_lifetime_ps": 1.2, "percent_of_heat_capacity_that_carries_half_the_heat": 0.49}, "frequency_below_which_heat_is_carried_cm-1": {"50%": 116, "90%": 479}, "percent_of_heat_by_frequency_cm-1": {"0 to 100": 42, "100 to 200": 27, "200 to 300": 13, "300 to 400": 5, "400 to 500": 4, "500 to 600": 3, "600 to 700": 1, "over 700": 5}, "percent_of_heat_by_branch": {"1": 18, "2": 15, "3": 10, "4": 7, "5": 4, "6": 2, "7 to 120": 44}, "modes_that_carry_the_most_heat": [{"branch": 1, "at": "q = (0, 0, 1/7)", "equivalent_wavevectors": 2, "frequency_cm-1": 40, "speed_km_per_s": 4.7, "lifetime_ps": 10, "percent_of_heat": 3.5}, {"branch": 3, "at": "q = (0, 1/5, 0)", "equivalent_wavevectors": 2, "frequency_cm-1": 56, "speed_km_per_s": 7.1, "lifetime_ps": 5.7, "percent_of_heat": 3.3}, {"branch": 3, "at": "q = (0, 0, 1/7)", "equivalent_wavevectors": 2, "frequency_cm-1": 75, "speed_km_per_s": 7.6, "lifetime_ps": 3.7, "percent_of_heat": 3.2}, {"branch": 1, "at": "q = (0, 1/5, 1/7)", "equivalent_wavevectors": 4, "frequency_cm-1": 52, "speed_km_per_s": 4.1, "lifetime_ps": 7.3, "percent_of_heat": 3.1}, {"branch": 4, "at": "q = (0, 1/5, 1/7)", "equivalent_wavevectors": 4, "frequency_cm-1": 99, "speed_km_per_s": 7.3, "lifetime_ps": 2.2, "percent_of_heat": 3.0}, {"branch": 2, "at": "q = (0, 0, 1/7)", "equivalent_wavevectors": 2, "frequency_cm-1": 47, "speed_km_per_s": 5.2, "lifetime_ps": 6.4, "percent_of_heat": 2.6}, {"branch": 2, "at": "q = (1/3, 0, 1/7)", "equivalent_wavevectors": 4, "frequency_cm-1": 77, "speed_km_per_s": 5.0, "lifetime_ps": 2.8, "percent_of_heat": 2.3}, {"branch": 2, "at": "q = (0, 1/5, 0)", "equivalent_wavevectors": 2, "frequency_cm-1": 41, "speed_km_per_s": 5.1, "lifetime_ps": 7.4, "percent_of_heat": 2.2}], "heat_capacity_weighted_anharmonic_linewidth_percent_of_frequency": 3.6, "cubic_forces_at_classical_thermal_displacements_percent_of_harmonic": 19, "four_phonon_percent_of_heat_carrying_phonons_scattering": 15, "tunnelling_percent_of_conductivity": 36}, "structure": {"cell": {"a": 9.264, "b": 8.726, "c": 5.318}, "sites": [["Mg", "4c", 0, 0.0962, 0.25], ["Mg", "4c", 0, 0.7372, 0.25], ["Si", "8d", 0.2078, 0.4088, 0.0663], ["O", "8d", 0.1181, 0.0939, 0.5783], ["O", "8d", 0.123, 0.2502, 0.0696], ["O", "8d", 0.1505, 0.4753, 0.79]], "relaxed_in": "r²SCAN", "starting_structure": "a measured one from the Crystallography Open Database"}, "ground_state": {"method": "r²SCAN", "program": "dft", "energy_above_hull_meV_per_atom": 6, "magnetic_order": "none"}, "notes_on_the_results": {"notes": ["The conductivity would be 12% higher without four-phonon scattering, and 1% lower in the relaxation-time approximation.", "Our own correction for the longest sound waves, which phono3py's mesh samples poorly, gives 8% of the conductivity.", "Tunnelling isn't calculated again for the mean values without four-phonon scattering, with one isotope of each element and in grains, but is held at 1.1 W/(m K).", "By the fitted force constants, the lowest optical mode at Γ is 81 cm⁻¹, with 63% of its kinetic energy on O (35% on O2 and 23% on O3), 25% on Si and 12% on Mg (12% on Mg2); and the lowest mode of the waves that double the cell, at q = (1/2, 0, 0), is 69 cm⁻¹, moving the atoms mostly along c, with 53% of its kinetic energy on O (30% on O3 and 12% on O1), 28% on Si and 18% on Mg.", "A separate calculation of its harmonic spectrum, by frozen waves, found no imaginary mode at its own wavevectors.", "The remaining notes are on the crystal's structure and ground state.", "The crystal lies 6 meV per atom above another structure of this formula, a measured one (COD 1548551) in space group P2_1/c."]}, "run_times": {"this_property": ["Drawing of randomly displaced supercells: 3 s on 4 vCPUs (AMD EPYC).", "r²SCAN single point, 40 runs: from 10 s (120 atoms, 3 k-points) to 41 s (200 atoms, 4 k-points) on 16 vCPUs (AMD EPYC), summing to 13 min.", "r²SCAN DFPT permittivity and Born charges with their ground state (40 atoms, 24 k-points, further k-points of its own for the field's response): 24 s on 16 vCPUs (AMD EPYC).", "phono3py and FourPhonon, phonon Boltzmann transport with three-phonon scattering and randomly sampled four-phonon processes, after a fit of force constants to given forces (40 atoms, 105 three-phonon q-points): 5.4 min on 16 vCPUs (AMD EPYC).", "Together these used 5.0 vCPU-hours."]}}